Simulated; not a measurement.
{"property": "how strain changes a hop's barrier", "host": "wurtzite GaN", "formula": "GaN", "defect": "an interstitial Ca", "symbol": "Ca_i", "method": "Plane-wave PAW DFT, in a supercell of 156 sites with one k-point away from Γ, Gaussian smearing of 0.01 eV and no symmetry, at 0 K and without vibrations, dispersion or spin–orbit coupling. The starts are the lowest form and the highest saddle of the lowest path for long-range travel that a search with elastic bands had found in r²SCAN, without strain and with an older build. r²SCAN relaxed the atoms to 0.005 eV/Å without strain, and to 0.01 at each strain of the series. The saddle, to twice those forces, came from a minimum-mode search that tested its curvature and order once but not its ends, and was mostly followed by relaxations across that mode and our own Newton steps along it. HSE06 and PBEsol each moved the atoms again, without strain. Each method has its own lattice and elastic constants, and its cutoff's middle is 570 eV in r²SCAN, 510 eV in HSE06 and 510 eV in PBEsol. Each relaxed cell was searched for lower electronic states. A strained one starts from the unstrained structure and magnetic order, so another form may come lower under strain. Dipoles come from the stress less the perfect supercell's, averaged over the defect's own symmetry. Charged formation energies have Kumagai and Oba's correction, with r²SCAN's static permittivity and its slope in the strain. Their dipoles take the band edge's own slope, in place of the program's estimated offset. A barrier is a plain difference of energies.", "known_error": "This kind missed its check against measurements. The main methods missed five measured migration volumes, all small, by 93% of their mean size on average. Only one was in a host with a gap, germanium, where r²SCAN has the right sign but over twice the size. No saddle's anisotropy was checked. A migration volume can depend on the supercell's size, mostly in oxides and Ge. In r²SCAN a larger supercell changed 13 of 77 migration volumes by over 10% and 0.5 Å³, with a median of 19% among those. Ten of them were among the 32 in oxides, and two among the five in Ge.", "definitions": "Strain and stress are positive in tension. The conventional cell's a lies along x and its b in the plane of x and y, and tensors are listed as xx, yy, zz, yz, xz and xy. The elastic dipole is minus the formation energy's slope in the strain, with the atoms' chemical potentials fixed. The relaxation volume is that energy's slope in the pressure, where 1 Å³ is 6.24 meV/GPa. It's the crystal's change of volume at a fixed number of sites. An atom's listed neighbours are only its nearest, and may leave out bonds that are over about a tenth longer. A charged defect's values depend on where its electrons go, and have the Fermi level tied to the valence band's top unless they name the conduction band. Where a strain splits either edge, dipoles and slopes take its mean. The barrier is the saddle's energy over the lowest form's, which needn't lie beside it, and leaves out the defect's formation. The migration dipole is the saddle's less the mean over the lowest form's orientations, and a positive migration volume means that pressure raises the barrier. Under biaxial strain the crystal is a film on the named plane with a free face, and under uniaxial stress a bar along the named direction with free sides, both by linear elasticity. Slopes are for the printed orientation under each equivalent plane or direction. The series takes at each sign the one that lowers the energy most, as if the defect could turn, and does so for the form and the saddle separately, so it gives the easiest copy of this hop, which needn't be enough for long-range travel. The barrier's slopes hold only while a strain splits the lowest form's orientations by less than kT.", "notes": ["This charge needn't be the stable one at a given Fermi level.", "Without strain, one such path runs only within one plane, or any equivalent one, and the search found none as low that spreads further."], "host_crystal": {"space_group": "P6_3mc", "a_b_c_Å": {"r²SCAN": [3.184, 3.184, 5.184], "HSE06": [3.185, 3.185, 5.178], "PBEsol": [3.183, 3.183, 5.185]}, "volume_per_atom_Å3": {"r²SCAN": 11.38, "HSE06": 11.37, "PBEsol": 11.37}, "bulk_modulus_GPa": {"r²SCAN": 196, "HSE06": 199, "PBEsol": 189}, "elastic_constants_in_r²SCAN_GPa": {"C11": 362, "C12": 133, "C13": 94, "C33": 400, "C44": 98, "C66": 115}, "band_gap_eV": {"r²SCAN": 2.37, "HSE06": 3.22, "PBEsol": 1.89}, "gap_under_pressure_meV_per_GPa": {"r²SCAN": 35.7, "HSE06": 38.6, "PBEsol": 34.9}}, "lowest_form": {"charge": 2, "net_spin_μB": 0, "structure_in_r²SCAN": {"point_group_within_0.1_Å": "3m", "in_words": "One Ca lies between the sites, with 3 N at 2.15 to 2.16 Å, 3 Ga at 2.39 Å, 3 N at 2.40 to 2.41 Å and 3 Ga at 2.64 to 2.65 Å. The host's other largest moves are Ga by 0.33 Å, Ga by 0.33 Å and Ga by 0.33 Å.", "nearest_atoms_Å": ["Ca 0.00 0.00 0.00", "N 0.00 1.90 1.02", "N -1.65 -0.95 1.01", "N 1.65 -0.95 1.02", "Ga -1.83 -1.05 -1.12", "Ga 1.83 -1.05 -1.12", "Ga 0.00 2.12 -1.12", "N 0.00 -1.82 -1.57", "N -1.58 0.92 -1.57", "N 1.58 0.92 -1.57", "Ga 0.00 -1.97 1.76", "Ga 1.71 0.99 1.76", "Ga -1.71 0.99 1.76"]}, "Bader_charges_and_volumes_in_r²SCAN": "Ca +1.26 e and 8.9 Å³; the perfect host's Ga +1.67 e and 9.2 Å³; the perfect host's N -1.67 e and 13.6 Å³", "elastic_dipole_eV": {"r²SCAN": [28.6, 28.6, 17.5, 0.0, 0.0, 0.0], "HSE06": [27.7, 27.7, 16.8, 0.0, 0.0, 0.0], "PBEsol": [27.3, 27.3, 16.2, 0.0, 0.0, 0.0]}, "relaxation_volume_Å3": {"r²SCAN": 20.3, "HSE06": 19.4, "PBEsol": 20.0}, "relaxation_volume_with_the_Fermi_level_at_the_conduction_band_Å3": {"r²SCAN": 31.7, "HSE06": 31.7, "PBEsol": 31.2}}, "saddle": {"charge": 2, "net_spin_μB": 0, "structure_in_r²SCAN": {"point_group_within_0.1_Å": "m", "in_words": "One Ca lies between the sites, with 1 N at 2.03 Å, 1 Ga at 2.30 Å, 3 N at 2.41 to 2.50 Å and 3 Ga at 2.74 to 2.83 Å. One Ga lies between the sites, with 4 N at 1.86 to 1.95 Å, 1 Ca at 2.30 Å and 3 Ga at 2.48 to 2.50 Å. One N lies between the sites, with 3 Ga at 1.96 to 1.97 Å, 1 Ca at 2.03 Å and 1 Ga at 2.19 Å. A site of Ga, which in the perfect crystal has 4 neighbours at a mean 1.95 Å, is empty, with 3 N at 1.98 to 2.01 Å from its middle. A site of N, which in the perfect crystal has 4 neighbours at a mean 1.95 Å, is empty, with 3 Ga at 2.15 to 2.18 Å from its middle. The host's other largest moves are Ga by 0.32 Å, Ga by 0.32 Å, Ga by 0.31 Å and Ga by 0.31 Å.", "nearest_atoms_Å": ["Ga 0.02 0.02 -2.29", "Ca -0.07 -0.05 0.01", "N 0.01 0.01 2.04", "N 0.02 0.01 -4.14", "N 1.60 -0.90 -1.62", "N 0.02 1.84 -1.62", "Ga 0.03 1.96 1.99", "N -1.58 -0.91 -1.66", "Ga 1.72 -0.96 1.99", "Ga -1.69 -0.97 2.02", "Ga 0.02 0.01 4.23", "Ga 1.82 -1.02 -3.64", "Ga 0.01 2.09 -3.64", "Ga -1.79 -1.03 -3.67"]}, "Bader_charges_and_volumes_in_r²SCAN": "Ca +1.39 e and 11.4 Å³; Ga +1.59 e and 8.1 Å³; N -1.70 e and 12.2 Å³", "elastic_dipole_eV": {"r²SCAN": [22.0, 21.9, 37.1, 0.3, 0.6, 0.1], "HSE06": [21.3, 21.2, 37.0, 0.4, 0.7, 0.1], "PBEsol": [21.4, 21.3, 35.1, 0.3, 0.6, 0.1]}, "relaxation_volume_Å3": {"r²SCAN": 22.0, "HSE06": 21.4, "PBEsol": 22.0}, "relaxation_volume_with_the_Fermi_level_at_the_conduction_band_Å3": {"r²SCAN": 33.5, "HSE06": 33.7, "PBEsol": 33.2}}, "hop": {"largest_moves_between_its_ends": "Ca by (-1.3, 2.2, 0.0) Å", "barrier_eV": {"r²SCAN": 1.29, "HSE06": 1.32, "PBEsol": 1.36}, "migration_dipole_eV": {"r²SCAN": [-6.6, -6.7, 19.6, 0.3, 0.6, 0.1], "HSE06": [-6.4, -6.5, 20.2, 0.4, 0.7, 0.1], "PBEsol": [-5.9, -6.0, 18.9, 0.3, 0.6, 0.1]}, "migration_volume_Å3": {"r²SCAN": 1.7, "HSE06": 2.0, "PBEsol": 1.9}, "slopes_of_the_barrier": {"meV_per_%_of_biaxial_strain": {"(0 0 1)": {"r²SCAN": 225, "HSE06": 227, "PBEsol": 210}}, "meV_per_%_of_strain_under_uniaxial_stress": {"[1 0 0], [1 1 0]": {"r²SCAN": 75, "HSE06": 76, "PBEsol": 70}, "[0 1 0]": {"r²SCAN": 77, "HSE06": 78, "PBEsol": 71}}}, "classical_rates_with_an_assumed_prefactor_of_1e13_per_s": {"at_400_°C": {"log10_of_hops_per_s": {"r²SCAN": 3.4, "HSE06": 3.1, "PBEsol": 2.8}, "factor_at_1_GPa_of_pressure": {"r²SCAN": 0.83, "HSE06": 0.81, "PBEsol": 0.81}, "range_of_the_methods_in_decades": 0.6}, "at_1000_°C": {"log10_of_hops_per_s": {"r²SCAN": 7.9, "HSE06": 7.8, "PBEsol": 7.6}, "factor_at_1_GPa_of_pressure": {"r²SCAN": 0.91, "HSE06": 0.89, "PBEsol": 0.9}, "range_of_the_methods_in_decades": 0.3}}}, "agreement_of_the_methods": "Each of the defect's volumes and slopes has 3 methods. Of the 8 that aren't close to zero, they agree on every sign, and their range is a median 6% of the largest size.", "series_in_r²SCAN": {"hydrostatic_pressure": {"volume_change_%": [-1.5, 0.0, 1.5], "pressure_GPa": [3.05, 0.0, -2.84], "lowest_form": {"mean_distance_from_Ca_to_its_6_nearest_N_Å": [2.269, 2.281, 2.293]}, "saddle": {"mean_distance_from_Ca_to_its_1_nearest_N_Å": [2.024, 2.031, 2.039]}, "barrier_eV": [1.319, 1.288, 1.256]}, "biaxial_strain_on_(0 0 1)": {"strain_%": [-2.0, -1.0, 0.0, 1.0, 2.0], "stress_GPa": [-9.67, -4.67, 0.0, 4.32, 8.31], "volume_change_per_unit_strain": 1.53, "lowest_form": {"mean_distance_from_Ca_to_its_6_nearest_N_Å": [2.263, 2.272, 2.281, 2.291, 2.301]}, "saddle": {"mean_distance_from_Ca_to_its_1_nearest_N_Å": [2.021, 2.027, 2.031, 2.035, 2.039]}, "barrier_eV": [0.807, 1.056, 1.288, 1.505, 1.704]}, "uniaxial_stress_along_[1 0 0]_unless_another_is_named": {"strain_%": [-1.0, 0.0, 1.0], "stress_GPa": [-3.1, 0.0, 2.98], "volume_change_per_unit_strain": 0.52, "lowest_form": {"mean_distance_from_Ca_to_its_6_nearest_N_Å": [2.278, 2.281, 2.284]}, "saddle": {"direction": ["[0 1 0]", null, "[1 0 0]"], "mean_distance_from_Ca_to_its_1_nearest_N_Å": [2.03, 2.031, 2.033]}, "barrier_eV": [1.207, 1.288, 1.358]}}, "run_times": ["r²SCAN relaxation and search for lower states of the perfect supercell, in the DFT code (156 atoms): 181 s on 8 vCPUs (AMD EPYC).", "r²SCAN relaxation and search for lower states, in the DFT code (157 atoms): 126 s on 8 vCPUs (AMD EPYC).", "r²SCAN relaxations and searches for lower states under strain of the perfect supercell, in the DFT code, 4 runs (156 atoms): 207 to 513 s each on 8 vCPUs (AMD EPYC).", "r²SCAN relaxations and searches for lower states under strain, in the DFT code (157 atoms): 1,122 s on 8 vCPUs (AMD EPYC).", "r²SCAN saddle search and search for lower states, in the DFT code (157 atoms): 548 s on 8 vCPUs (AMD EPYC).", "r²SCAN saddle searches and searches for lower states under strain, in the DFT code (157 atoms): 1,571 s on 8 vCPUs (Intel Xeon).", "HSE06 relaxation and search for lower states of the perfect supercell, in the DFT code (156 atoms): 30 s on one H200.", "HSE06 relaxation and search for lower states, in the DFT code (157 atoms): 28 s on one H200.", "HSE06 saddle search and search for lower states, in the DFT code (157 atoms): 30 s on one H200.", "PBEsol relaxation and search for lower states of the perfect supercell, in the DFT code (156 atoms): 77 s on 8 vCPUs (AMD EPYC).", "PBEsol relaxation and search for lower states, in the DFT code (157 atoms): 121 s on 8 vCPUs (Intel Xeon).", "PBEsol saddle search and search for lower states, in the DFT code (157 atoms): 124 s on 8 vCPUs (Intel Xeon)."]}